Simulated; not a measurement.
{"material": "Mo₀.₅W₀.₅Te₂ on MoSeS", "family": "stacked monolayers of transition-metal dichalcogenides", "design": {"first": "MoSeS", "second": "Mo0.5W0.5Te2"}, "what": "The band offsets of one monolayer on another. The barrier for an electron is the second sheet's conduction edge less the first's, and for a hole the first's valence edge less the second's. Where a sheet's two faces are of different elements, the one named last faces the other sheet. A polar sheet's free structure may be given either way up. No sheet's stability was tested. Structures are Cartesian, in Å.", "method": "Each free sheet is relaxed in r²SCAN+rVV10 within its structure type, after a rough relaxation in PBEsol. Its band edges against the vacuum are HSE06's, with r²SCAN's shift by spin–orbit coupling. A slightly strained common cell, relaxed in r²SCAN+rVV10, adds the dipole that joining makes. It stands for a twisted or incommensurate stack, on which the spacing and binding depend. The sheets' mixing of states and screening of each other are left out, as are excitons, and an alloy is one ordered cell. All is in VASP, without spin polarisation.", "check_against_measurements": {"summary": "Five measured barriers for electrons, all between dichalcogenides of Mo, W or Pt, were missed by 0.07 eV on average, and the difference between two that share a sheet by 0.13 eV, against 0.29 for predicting no change. Three are differences of excitons' energies that neglect their binding, so are probably too small (Baranowski 2017, Catanzaro 2023, Zhao 2024), one is converted from a valence offset (Li 2021, with Goryca 2019's gaps), and the only one from tunnelling spectra was missed by 0.26 eV (Zhang 2025). No polar sheet, no sheet of Zr, Hf or Pd, and no gap or binding energy was checked.", "properties": {"barrier for electrons": {"bar": "missed, with only five measured junctions and four independent changes, where it asks for six of each (their error in a change was 0.13 eV, against 0.29 for predicting none)", "least_change_taken_as_resolved": "0.3 eV"}}, "failed": {"barrier for holes": "an error in a change of 1.12 eV, against a bar of 0.35 and 1.07 for predicting no change, mostly through three doubtful measurements among nine"}}, "warnings": ["The telluride alloy is in its prismatic form. Grown crystals with over about 8% of W are distorted semimetals instead (Rhodes et al., arXiv:1610.02480)."], "first": {"name": "MoSeS", "formula": "MoSeS", "structure_type": "trigonal prisms, like MoS₂", "edges_against_the_facing_vacuum_eV": {"r2SCAN": {"valence": -6.197, "conduction": -4.538}, "HSE06": {"valence": -6.444, "conduction": -4.41}, "HSE06_with_spin_orbit_shift": {"valence": -6.354, "conduction": -4.416}}, "edges_in_this_cell's_zone": ["K", "K"], "gap_eV": 1.938, "least_direct_gap_eV": 1.938, "vacuum_rise_from_far_to_facing_side_eV": 0.748, "before_relaxing": {"symbols": ["S", "Mo", "Se"], "cell": [[3.1571, 0.0, 0.0], [-1.57855, 2.734129, 0.0], [0.0, 0.0, 17.374148]], "positions": [[-0.0, 1.822753, 7.0], [0.0, 0.0, 8.576602], [-0.0, 1.822753, 10.374148]]}, "relaxed": {"symbols": ["S", "Mo", "Se"], "cell": [[3.239897, 0.0, 0.0], [-1.619949, 2.805833, 0.0], [0.0, 0.0, 17.215508]], "positions": [[-0.0, 1.870555, 7.0], [-0.0, 0.0, 8.522285], [-0.0, 1.870555, 10.215508]]}}, "second": {"name": "Mo0.5W0.5Te2", "formula": "MoWTe4", "structure_type": "trigonal prisms, with the metals ordered in a 2×2 cell", "edges_against_the_facing_vacuum_eV": {"r2SCAN": {"valence": -4.936, "conduction": -3.776}, "HSE06": {"valence": -5.115, "conduction": -3.632}, "HSE06_with_spin_orbit_shift": {"valence": -4.917, "conduction": -3.631}}, "edges_in_this_cell's_zone": ["K", "K"], "gap_eV": 1.286, "least_direct_gap_eV": 1.286, "vacuum_rise_from_far_to_facing_side_eV": 0.0, "before_relaxing": {"symbols": ["Te", "Mo", "Te", "Te", "Mo", "Te", "Te", "W", "Te", "Te", "W", "Te"], "cell": [[7.1788, 0.0, 0.0], [-3.5894, 6.217023, 0.0], [0.0, 0.0, 17.58497]], "positions": [[0.0, 2.072341, 7.0], [0.0, 0.0, 8.792485], [0.0, 2.072341, 10.58497], [-1.7947, 5.180853, 7.0], [-1.7947, 3.108512, 8.792485], [-1.7947, 5.180853, 10.58497], [3.5894, 2.072341, 7.0], [3.5894, 0.0, 8.792485], [3.5894, 2.072341, 10.58497], [1.7947, 5.180853, 7.0], [1.7947, 3.108512, 8.792485], [1.7947, 5.180853, 10.58497]]}, "relaxed": {"symbols": ["Te", "Mo", "Te", "Te", "Mo", "Te", "Te", "W", "Te", "Te", "W", "Te"], "cell": [[7.086138, -5.8e-05, 0.0], [-3.543119, 6.136863, 0.0], [0.0, 0.0, 17.595592]], "positions": [[-0.000896, 2.045103, 7.0], [0.002971, 0.001715, 8.797796], [-0.000896, 2.045103, 10.595592], [-1.772456, 5.113535, 7.0], [-1.768588, 3.070147, 8.797796], [-1.772456, 5.113535, 10.595592], [3.544124, 2.046201, 7.002349], [-0.003405, 6.134897, 8.797796], [3.544124, 2.046201, 10.593243], [1.772564, 5.114632, 7.002349], [1.768154, 3.066465, 8.797796], [1.772564, 5.114632, 10.593243]]}}, "alignment": "type II, with electrons in MoSeS and holes in Mo₀.₅W₀.₅Te₂, 0.66 eV apart", "barriers_from_first_into_second_eV": {"electron": 0.63, "hole": -1.282}, "stack": {"principal_strains": [[0.0018, 0.0018], [-0.0018, -0.0018]], "spacing_A": 3.609, "rigid_binding_meV_per_A2": 17.69, "rise_of_second_sheet_by_the_dipole_eV": -0.155, "before_relaxing": {"symbols": ["S", "Mo", "Se", "S", "Mo", "Se", "S", "Mo", "Se", "S", "Mo", "Se", "S", "Mo", "Se", "S", "Mo", "Se", "S", "Mo", "Se", "S", "Mo", "Se", "S", "Mo", "Se", "S", "Mo", "Se", "S", "Mo", "Se", "S", "Mo", "Se", "S", "Mo", "Se", "S", "Mo", "Se", "S", "Mo", "Se", "S", "Mo", "Se", "S", "Mo", "Se", "S", "Mo", "Se", "S", "Mo", "Se", "Te", "Mo", "Te", "Te", "Mo", "Te", "Te", "W", "Te", "Te", "W", "Te", "Te", "Mo", "Te", "Te", "Mo", "Te", "Te", "W", "Te", "Te", "W", "Te", "Te", "Mo", "Te", "Te", "Mo", "Te", "Te", "W", "Te", "Te", "W", "Te", "Te", "Mo", "Te", "Te", "Mo", "Te", "Te", "W", "Te", "Te", "W", "Te"], "cell": [[14.147452, 0.0, 0.0], [-7.073726, 12.251937, 0.0], [0.0, 0.0, 24.3031]], "positions": [[9.307535, 1.074732, 10.215508], [11.169041, 1.289678, 8.693223], [9.307535, 1.074732, 7.0], [8.935234, 4.298926, 10.215508], [10.79674, 4.513872, 8.693223], [8.935234, 4.298926, 7.0], [6.329124, 2.364409, 10.215508], [8.19063, 2.579355, 8.693223], [6.329124, 2.364409, 7.0], [3.723014, 0.429893, 10.215508], [5.584521, 0.644839, 8.693223], [3.723014, 0.429893, 7.0], [5.956823, 5.588603, 10.215508], [7.818329, 5.803549, 8.693223], [5.956823, 5.588603, 7.0], [3.350713, 3.654087, 10.215508], [5.212219, 3.869033, 8.693223], [3.350713, 3.654087, 7.0], [0.744603, 1.719571, 10.215508], [2.60611, 1.934516, 8.693223], [0.744603, 1.719571, 7.0], [5.21222, 12.036991, 10.215508], [0.0, 0.0, 8.693223], [5.21222, 12.036991, 7.0], [5.584521, 8.812797, 10.215508], [7.446028, 9.027743, 8.693223], [5.584521, 8.812797, 7.0], [2.978412, 6.878281, 10.215508], [4.839918, 7.093227, 8.693223], [2.978412, 6.878281, 7.0], [0.372302, 4.943765, 10.215508], [2.233808, 5.15871, 8.693223], [0.372302, 4.943765, 7.0], [11.913644, 3.009248, 10.215508], [-0.372301, 3.224194, 8.693223], [11.913644, 3.009248, 7.0], [2.60611, 10.102475, 10.215508], [4.467617, 10.317421, 8.693223], [2.60611, 10.102475, 7.0], [1e-06, 8.167959, 10.215508], [1.861507, 8.382904, 8.693223], [1e-06, 8.167959, 7.0], [-2.606109, 6.233442, 10.215508], [-0.744603, 6.448388, 8.693223], [-2.606109, 6.233442, 7.0], [-0.372301, 11.392153, 10.215508], [1.489206, 11.607099, 8.693223], [-0.372301, 11.392153, 7.0], [-2.97841, 9.457636, 10.215508], [-1.116904, 9.672582, 8.693223], [-2.97841, 9.457636, 7.0], [8.562932, 7.52312, 10.215508], [-3.723013, 7.738066, 8.693223], [8.562932, 7.52312, 7.0], [-5.956821, 10.747314, 10.215508], [-4.095315, 10.96226, 8.693223], [-5.956821, 10.747314, 7.0], [-1.458432, 5.275988, 17.3031], [10.920589, 6.292544, 15.505304], [-1.458432, 5.275988, 13.707508], [2.078432, 5.275988, 17.3031], [0.31, 6.292544, 15.505304], [2.078432, 5.275988, 13.707508], [10.920589, 2.210754, 17.300751], [2.078432, 3.236852, 15.505304], [10.920589, 2.210754, 13.709857], [0.31, 2.210755, 17.300751], [-1.458432, 3.236852, 15.505304], [0.31, 2.210755, 13.709857], [5.615294, 5.275988, 17.3031], [3.846863, 6.292544, 15.505304], [5.615294, 5.275988, 13.707508], [9.152158, 5.275988, 17.3031], [7.383726, 6.292544, 15.505304], [9.152158, 5.275988, 13.707508], [3.846863, 2.210754, 17.300751], [9.152158, 3.236852, 15.505304], [3.846863, 2.210754, 13.709857], [7.383726, 2.210755, 17.300751], [5.615295, 3.236852, 15.505304], [7.383726, 2.210755, 13.709857], [-4.995295, 11.401956, 17.3031], [7.383726, 12.418513, 15.505304], [-4.995295, 11.401956, 13.707508], [-1.458431, 11.401957, 17.3031], [-3.226863, 12.418512, 15.505304], [-1.458431, 11.401957, 13.707508], [7.383726, 8.336723, 17.300751], [-1.458431, 9.36282, 15.505304], [7.383726, 8.336723, 13.709857], [-3.226863, 8.336724, 17.300751], [-4.995294, 9.362821, 15.505304], [-3.226863, 8.336724, 13.709857], [2.078431, 11.401956, 17.3031], [0.31, 12.418513, 15.505304], [2.078431, 11.401956, 13.707508], [5.615295, 11.401957, 17.3031], [3.846863, 12.418512, 15.505304], [5.615295, 11.401957, 13.707508], [0.31, 8.336723, 17.300751], [5.615295, 9.36282, 15.505304], [0.31, 8.336723, 13.709857], [3.846863, 8.336724, 17.300751], [2.078432, 9.362821, 15.505304], [3.846863, 8.336724, 13.709857]]}, "relaxed": {"symbols": ["S", "Mo", "Se", "S", "Mo", "Se", "S", "Mo", "Se", "S", "Mo", "Se", "S", "Mo", "Se", "S", "Mo", "Se", "S", "Mo", "Se", "S", "Mo", "Se", "S", "Mo", "Se", "S", "Mo", "Se", "S", "Mo", "Se", "S", "Mo", "Se", "S", "Mo", "Se", "S", "Mo", "Se", "S", "Mo", "Se", "S", "Mo", "Se", "S", "Mo", "Se", "S", "Mo", "Se", "S", "Mo", "Se", "Te", "Mo", "Te", "Te", "Mo", "Te", "Te", "W", "Te", "Te", "W", "Te", "Te", "Mo", "Te", "Te", "Mo", "Te", "Te", "W", "Te", "Te", "W", "Te", "Te", "Mo", "Te", "Te", "Mo", "Te", "Te", "W", "Te", "Te", "W", "Te", "Te", "Mo", "Te", "Te", "Mo", "Te", "Te", "W", "Te", "Te", "W", "Te"], "cell": [[14.147452, 0.0, 0.0], [-7.073726, 12.251937, 0.0], [0.0, 0.0, 24.424318]], "positions": [[9.307631, 1.075444, 10.218809], [11.168328, 1.292383, 8.692321], [9.307785, 1.074765, 7.002215], [8.933906, 4.291652, 10.212146], [10.796829, 4.514062, 8.694173], [8.935412, 4.298577, 7.00121], [6.323506, 2.365779, 10.213017], [8.188964, 2.577607, 8.692382], [6.328646, 2.364336, 7.001306], [3.724543, 0.428947, 10.220195], [5.584493, 0.644274, 8.693929], [3.723021, 0.429933, 7.00256], [5.960814, 5.592212, 10.203916], [7.820636, 5.802919, 8.691578], [5.957085, 5.588863, 7.000211], [3.34927, 3.656866, 10.217456], [5.211222, 3.87029, 8.691925], [3.35076, 3.654057, 7.002234], [0.749222, 1.715038, 10.206778], [2.608309, 1.934101, 8.69315], [0.744752, 1.719664, 7.000893], [5.208794, 12.043358, 10.208076], [-0.000606, -0.001054, 8.691195], [5.211841, 12.036646, 7.001017], [5.586091, 8.812817, 10.219571], [7.445662, 9.026205, 8.693015], [5.584581, 8.813097, 7.002269], [2.976925, 6.87624, 10.2177], [4.839798, 7.094636, 8.69307], [2.978909, 6.878619, 7.001872], [0.372481, 4.943924, 10.217905], [2.233352, 5.158977, 8.693108], [0.372009, 4.943682, 7.002157], [11.916364, 3.012237, 10.216158], [-0.370953, 3.224071, 8.693159], [11.914002, 3.009587, 7.001878], [2.606092, 10.099003, 10.216577], [4.467613, 10.317364, 8.694212], [2.60661, 10.101891, 7.002214], [-0.004085, 8.165115, 10.203468], [1.861413, 8.381622, 8.692502], [-0.000102, 8.167757, 7.0], [-2.608955, 6.236803, 10.217594], [-0.746184, 6.447146, 8.692328], [-2.606324, 6.232971, 7.00203], [-0.365369, 11.391768, 10.212608], [1.49149, 11.606784, 8.692786], [-0.372197, 11.392588, 7.001321], [-2.977223, 9.462536, 10.213692], [-1.116411, 9.673693, 8.691234], [-2.978174, 9.458353, 7.001719], [8.565761, 7.52229, 10.216509], [-3.722476, 7.739482, 8.693119], [8.563341, 7.523148, 7.002106], [-5.961719, 10.743332, 10.213928], [-4.096268, 10.963159, 8.693857], [-5.9565, 10.747239, 7.001549], [-1.458056, 5.276655, 17.424318], [-3.225597, 6.291434, 15.625236], [-1.458373, 5.274955, 13.818674], [2.078344, 5.276415, 17.423941], [0.310854, 6.290029, 15.623578], [2.0796, 5.276446, 13.817045], [10.920075, 2.209773, 17.421166], [2.079201, 3.238293, 15.622197], [10.91871, 2.208563, 13.8227], [0.309854, 2.210274, 17.421211], [-1.46114, 3.238121, 15.624113], [0.305642, 2.214471, 13.829178], [5.615227, 5.276468, 17.424162], [3.84483, 6.292827, 15.624147], [5.611777, 5.273487, 13.828789], [9.151844, 5.276772, 17.42422], [7.383882, 6.293531, 15.623771], [9.154522, 5.28166, 13.82286], [3.846503, 2.210614, 17.421355], [9.152779, 3.238095, 15.623152], [3.847874, 2.207448, 13.821467], [7.383848, 2.210071, 17.421109], [5.615116, 3.234683, 15.623583], [7.388326, 2.210184, 13.824436], [-4.995559, 11.402183, 17.424126], [0.311329, 0.165861, 15.624032], [-4.989968, 11.406062, 13.820951], [-1.458227, 11.4023, 17.424244], [3.846791, 0.166886, 15.625959], [-1.464428, 11.403491, 13.821702], [7.384, 8.336137, 17.421078], [-1.460578, 9.36333, 15.623164], [7.380678, 8.338428, 13.821379], [-3.227336, 8.336375, 17.421082], [-4.995789, 9.363221, 15.621403], [-3.22777, 8.330289, 13.823553], [2.078313, 11.402969, 17.424007], [7.383466, 0.165757, 15.623249], [2.076769, 11.403978, 13.818824], [5.615403, 11.402782, 17.424183], [10.919961, 0.165424, 15.62325], [5.618206, 11.396776, 13.825594], [0.309724, 8.33614, 17.421292], [5.614687, 9.361354, 15.624612], [0.313655, 8.338148, 13.832397], [3.846468, 8.335965, 17.421483], [2.080478, 9.365197, 15.624169], [3.84707, 8.337613, 13.820812]]}}, "run_times": ["r²SCAN+rVV10 relaxation of a free sheet in VASP, on 10×10 k-points (3 atoms): 259 s on 16 vCPUs (AMD EPYC).", "r²SCAN and HSE06 bands of a free sheet in VASP, on 18×18 k-points (3 atoms): 279 s on 16 vCPUs (Intel Xeon).", "r²SCAN bands of a free sheet with spin–orbit coupling in VASP, on 36×36 k-points (3 atoms): 435 s on 16 vCPUs (Intel Xeon).", "r²SCAN+rVV10 relaxation of a free sheet in VASP, on 5×5 k-points (12 atoms): 1,898 s on 16 vCPUs (Intel Xeon).", "r²SCAN and HSE06 bands of a free sheet in VASP, on 6×6 k-points (12 atoms): 557 s on 60 vCPUs (Intel Xeon).", "r²SCAN bands of a free sheet with spin–orbit coupling in VASP, on 6×6 k-points (12 atoms): 683 s on 60 vCPUs (Intel Xeon).", "r²SCAN+rVV10 search for the stack's spacing in VASP, on 2×2 k-points (105 atoms): 3,851 s on 60 vCPUs (AMD EPYC).", "r²SCAN+rVV10 relaxation of the stack in VASP, on 2×2 k-points (105 atoms): 3,190 s on 60 vCPUs (AMD EPYC).", "r²SCAN+rVV10 energy and dipole of the stack in VASP, on 2×2 k-points (105 atoms): 1,588 s on 60 vCPUs (Intel Xeon).", "r²SCAN+rVV10 energy and dipole of the stack's lower sheet in VASP, on 2×2 k-points (57 atoms): 1,155 s on 60 vCPUs (AMD EPYC).", "r²SCAN+rVV10 energy and dipole of the stack's upper sheet in VASP, on 2×2 k-points (48 atoms): 956 s on 60 vCPUs (AMD EPYC)."]}